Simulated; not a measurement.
{"formula": "ScZr2Ru4Ga", "space_group": "R-3m", "property": "Bader charges", "method": {"name": "r²SCAN, with Bader's analysis of the density", "program": "our DFT code", "known_error": "In our tests on over 100 crystals, our DFT code's and VASP's mean charges of an element differed by 0.01 e in the median, and by about 0.3 e at most, in perchlorates, where our DFT code's match a calculation with all the electrons."}, "notes": ["Sites are numbered by element in the order of the structure's list, and are given only where an element's atoms differ by 0.05 e or more.", "A Bader charge is not an oxidation state: in a salt it's usually smaller, and in an alloy it also counts how the atoms share the space.", "Our own script averages the atoms' charges, and gives any maximum of the density on a bond between two like atoms of a non-metal or metalloid to those atoms.", "Electrons between the atoms, as in an electride, count as an atom's unless the density has a maximum there."], "structure": {"cell": {"a": 4.509, "c": 21.853}, "sites": [["Sc", "3a", 0, 0, 0], ["Zr", "6c", 0, 0, 0.2458], ["Ru", "6c", 0, 0, 0.1247], ["Ru", "6c", 0, 0, 0.3771], ["Ga", "3b", 0, 0, 0.5]], "relaxed_in": "r²SCAN", "starting_structure": "a calculated one from the Alexandria database"}, "values": {"mean_charges_e": {"Sc": 1.51, "Zr": 1.54, "Ru": -1.2, "Ga": 0.21}, "charges_of_unlike_sites_e": {"Ru1": -1.1, "Ru2": -1.31}, "mean_basin_volumes_Å3": {"Sc": 9.7, "Zr": 12.6, "Ru": 20.0, "Ga": 13.3}}, "ground_state": {"method": "r²SCAN", "program": "our DFT code", "energy_above_hull_meV_per_atom": 3, "magnetic_order": "none"}, "run_times": {"this_property": ["Our DFT code, r²SCAN single point with Bader charges (8 atoms, 864 k-points): 27 s on 4 vCPUs (AMD EPYC)."]}}